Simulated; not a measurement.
{"formula": "TeSeO4", "space_group": "Pmmn", "property": "refractive index and optical absorption", "method": {"name": "r²SCAN+rVV10 by independent particles, moved to HSE06's gap, without excitons, local fields, phonons or spin–orbit coupling", "program": "dft", "known_error": "In our tests on 54 crystals with direct gaps over 1.2 eV, it missed the refractive index measured below the gap by 3% on average, while Abbe numbers were about a quarter too high, and absorption near the edge was often only half the measured."}, "notes": ["Local fields would lower the index and the absorption most for light polarised perpendicular to its layers. In our tests on four layered semiconductors, that index less the one within the layers was 0.2 to 0.6 too high, so a large birefringence may be half the real one, and a small one many times too small or of the wrong sign. If p, d or f levels of Te form a band edge, spin–orbit coupling mixes them, which can brighten a weak or forbidden transition, though not one that parity forbids, and can shrink the spread between polarisations.", "The onsets share the error of HSE06's gap. In our tests on 150 semiconductors to which it gave 1 to 4 eV, HSE06 missed the measured gap by 0.3 eV on average, and was up to about 1 eV too narrow in ionic ones.", "Coordinates of k are in the reciprocal axes of the conventional cell.", "The remaining notes are on the crystal's structure and ground state.", "The gap in r²SCAN+rVV10 is typically 20 to 30% too narrow, by our tests."], "structure": {"origin_choice": 2, "cell": {"a": 6.686, "b": 6.771, "c": 4.1}, "sites": [["Te", "2a", 0.25, 0.25, 0.2202], ["Se", "2b", 0.25, 0.75, 0.469], ["O", "4e", 0.25, 0.5642, 0.1889], ["O", "4f", 0.0524, 0.25, 0.5445]], "relaxed_in": "r²SCAN+rVV10", "starting_structure": "a calculated one from the Alexandria database"}, "values": {"refractive_index_at_long_wavelengths": 2.1, "electronic_permittivity": 4.43, "refractive_index_at_589_nm": 2.18, "refractive_index_at_589_nm_by_polarisation": {"along a": 2.32, "along b": 2.25, "along c": 1.95}, "birefringence_at_long_wavelengths": 0.315, "birefringence_at_589_nm": 0.363, "abbe_number": 20, "onset_of_direct_absorption_at_1_per_μm_eV": 4.18, "onset_above_band_gap_eV": 0.33, "onset_of_direct_absorption_at_10_per_μm_eV": 4.53, "direct_absorption_at_589_nm_per_μm": 0, "efficiency_of_an_ideal_solar_cell_0.5_μm_thick_by_direct_absorption_percent": 0.0}, "ground_state": {"method": "r²SCAN+rVV10", "program": "dft", "energy_above_hull_meV_per_atom": 94, "magnetic_order": "none"}, "notes_on_the_results": {"notes": ["Every transition is moved up by 0.79 eV, which makes the least direct gap 4.13 eV, as in HSE06. The band gap in HSE06 is 3.85 eV, and without phonons nothing is absorbed between the two.", "The transition across r²SCAN+rVV10's least direct gap, at a point near k = (0, 0.43, 0.5), is weak: its Kane energy 2|p|²/m is 0.25 eV, as a mean over polarisations (0.00 along a, 0.00 along b and 0.75 along c). The first transition at that point whose mean Kane energy is 1 eV or more lies 0.18 eV higher.", "Some polarisation reaches 1 per μm at 4.16 eV, and at 4.36 eV all of them do, a spread of 0.20 eV. By axis, it is first reached at 4.36 eV along a, 4.17 eV along b and 4.16 eV along c.", "Up to 11 eV, the mean ε₂, smoothed, has a peak of 7.0 at 6.0 eV.", "The remaining notes are on the crystal's structure and ground state.", "The crystal lies 94 meV per atom above another structure of this formula, one from the Materials Project in space group Cc, whose strongest bonds, judged by their lengths, form a three-dimensional network."]}, "run_times": {"this_property": ["HSE06 single point with band energies (12 atoms, 54 k-points, bands at 10 k-points): 19 s on 16 vCPUs (AMD EPYC).", "r²SCAN+rVV10 single point with independent-particle optics, 2 runs (12 atoms, 90 k-points): 16 s (1 k-point for the optics, 21 empty bands) and 3.0 min (39 empty bands) on 4 vCPUs (AMD EPYC).", "Together these used 18 vCPU-minutes."]}}